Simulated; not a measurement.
{"formula": "Y2FeC4", "space_group": "Ibam", "property": "relaxed structure and formation energy", "method": {"name": "r²SCAN", "program": "dft", "known_error": "On magnetic metals in our tests, it missed measured formation enthalpies by 0.08 eV per atom and volumes by 2% on average. Its competing phases and elements may have used any of our builds. Put on one zero, their energies agreed within 0.13 meV per atom in nine of ten, but about one magnetic run in fifty ended in another state."}, "notes": ["A learned potential took the relaxation's first steps, and DFT finished it. No distortion of lower symmetry was looked for, except any that an order of spins or orbitals brings, so the crystal may be unstable against one.", "The hull is built from a list of measured and predicted phases of these elements, in the same method. Most of those were relaxed by a learned potential and then loosely by DFT, which in a few left the potential's cell as it was.", "In our tests the cohesive energies of 22 transition metals missed by 0.4 eV per atom on average, and a compound carries its elements' errors in proportion.", "A label such as C1 counts that element's sites, in the structure's order.", "The formation energy is relative to hcp Y (ferromagnetic in r²SCAN, unlike the real metal; the moments lower that metal by about 40 meV per Y atom), ferromagnetic bcc Fe and graphite.", "Our list of phases has no other structure of this formula, so none was compared.", "r²SCAN puts the magnetic metals Cr, Fe and Co too low in energy beside many of their compounds, so one that has been made can seem unstable, most of all where that element is among its competing phases. In our tests, the formation energies of CoSb, Co₂P, Zr₂Co, HfCo₂, FeGe, FeSi and Cr₃Si lay about 0.1 to 0.2 eV per atom above measured ones, but those of Pt's alloys with Cr or Fe (CrPt₃, FePt, FePt₃ and Fe₃Pt) lay about as far below."], "caution": "Some of these results are doubtful; see the notes after them.", "values": {"formation_energy_eV_per_atom": -0.349, "energy_above_hull_meV_per_atom": 6, "cohesive_energy_eV_per_atom": 6.54, "band_gap_eV": 0.0, "states_at_fermi_level_per_eV_per_atom": 0.03, "unenhanced_sommerfeld_coefficient_mJ_per_K2_per_mol_of_atoms": 0.06, "density_g_per_cm3": 5.19, "volume_Å3_per_atom": 12.88, "magnetic_order": "antiferromagnetic", "kind_of_order_is_decided_in_this_method": true, "net_moment_μB_per_formula_unit": 0.0, "dimensions_of_bonding": 3, "is_polar": false, "nearest_neighbours_Å": {"C–C": 1.37, "Fe–C": 1.91, "Y–C": 2.4}, "neighbours": {"Y": "9 C at 2.40 to 2.90 Å, 2 Fe at 3.16 Å and 7 Y at 3.44 to 3.74 Å", "Fe": "4 C at 1.91 Å, 2 Fe at 2.50 Å and 4 Y at 3.16 Å", "C1": "1 C at 1.37 Å and 5 Y at 2.40 to 2.63 Å", "C2": "1 C at 1.37 Å, 2 Fe at 1.91 Å and 4 Y (1 at 2.52, 1 at 2.69 and 2 at 2.90 Å)"}, "lowest_mixture_of_other_formulas": [{"formula": "Y4C7", "space_group": "P2_1/c", "share_of_atoms": 0.786, "formation_energy_eV_per_atom": -0.451, "structure_is_from": "the Materials Project"}, {"formula": "Fe", "share_of_atoms": 0.143}, {"formula": "C", "share_of_atoms": 0.071}], "energy_above_that_mixture_meV_per_atom": 6}, "measured": ["Measured: band gap 0 eV (a metal, no gap)."], "structure": {"cell": {"a": 7.452, "b": 9.663, "c": 5.009}, "sites": [["Y", "8j", 0.1579, 0.3559, 0], ["Fe", "4a", 0, 0, 0.25], ["C", "8j", 0.1638, 0.6286, 0], ["C", "8j", 0.1648, 0.0777, 0]], "relaxed_in": "r²SCAN", "before_relaxation": {"source": "a calculated one from the Materials Project", "space_group": "Ibam", "cell": {"a": 7.488, "b": 9.688, "c": 5.044}, "sites": [["Y", "8j", 0.1575, 0.3544, 0], ["Fe", "4a", 0, 0, 0.25], ["C", "8j", 0.1633, 0.6282, 0], ["C", "8j", 0.1654, 0.077, 0]]}}, "notes_on_the_results": {"notes": ["The states at the Fermi level are averaged over about 0.1 eV. Its bands overlap so little that this average may be what gives it most of them, so they and the Sommerfeld coefficient are only rough.", "Through its 9 C, Y shares faces with 4 Y, edges with 7 Y and 2 Fe, and corners with 2 Y and 4 Fe. Through its 4 C, Fe shares edges with 4 Y and 2 Fe, and corners with 8 Y.", "The relaxed crystal is itself among the listed phases, one from the Materials Project, and the Materials Project or the COD lists a sample in its space group.", "DFT often gives a metal weak moments that the real one lacks, so this one's may not be real.", "It has no gap, as the valence and conduction bands overlap, by at least 0.03 eV."]}, "run_times": {"relaxation_and_ground_state": ["r²SCAN single point, 3 runs (14 atoms): from 9 s (45 k-points, spin-polarised) to 14 s (256 k-points, light settings) on 4 vCPUs (AMD EPYC), summing to 36 s.", "r²SCAN single point, 15 runs: from 8 s (14 atoms, 256 k-points, spin-polarised, light settings) to 37 s (28 atoms, 128 k-points, spin-polarised, light settings) on 16 vCPUs (AMD EPYC), summing to 5.4 min.", "r²SCAN relaxation, 8 runs: from 5 s (14 atoms, 96 k-points, 7 steps) to 33 s (28 atoms, 120 k-points, spin-polarised, 7 steps) on 16 vCPUs (AMD EPYC), summing to 2.6 min.", "r²SCAN single point with band energies, 3 runs (28 atoms, 288 k-points, spin-polarised): from 38 s (bands at 15 k-points) to 81 s (bands at 218 k-points) on 16 vCPUs (AMD EPYC), summing to 2.6 min.", "Together these used 2.9 vCPU-hours."]}}